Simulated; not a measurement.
{"property": "adsorption energy", "adsorbate": "Co(CO)3(NO)", "adsorbate_name": "tricarbonyl(nitrosyl)cobalt", "adsorbate_formula": "C3CoNO4", "surface": "bare Ir(111)", "series": ["Adsorption of compounds of Co on bare Ir(111), changing the ligands", "Adsorption of Co(CO)3(NO) on the close-packed faces of bare metals, changing the metal"], "definition": "The energy of the slab with one adsorbate, less those of the relaxed clean slab and the free adsorbate, so that a negative one means binding. It has no zero-point, thermal or spin–orbit term.", "method": "Plane-wave PAW DFT in our DFT code, with a dipole correction and Gaussian smearing of 0.2 eV, extrapolated to none. r²SCAN+rVV10 relaxed the slabs at a cutoff of 570 eV with a shifted 2×2 mesh, and their energies are single points with a shifted 3×3 mesh. rev-vdW-DF2 and vdW-DF2 each relaxed the lowest structure and its references again, with no search of its own (so a looser form may be lower in it) and with the slab scaled to its own lattice, at 510 eV (570 for vdW-DF2). VASP 6.6.1 repeated the main single points at 600 eV, from two starts of the spins and with a free moment. Its slabs had real-space projectors, and each of their starts began with a rough run in RPBE. The free adsorbate is in a box, at Γ with 0.01 eV of smearing, relaxed from a conformer that the learned potential OrbMol chose. Our DFT code's cutoffs are the middle of a smooth edge, and its single points have its search for lower electronic states. The slab's runs have no spin, and that with the adsorbate was tested for a magnetic state.", "slab": "The slab was cut from the bulk crystal, with 4 atomic layers. The lowest 2 are held at the bulk's places. Its cell has 64 Ir, and one adsorbate on one side, which is 0.98 per nm².", "search": "The learned potential PET-MAD with D3 and another learned potential proposed poses from 240 starts and 48 further moves. DFT took a few steps in 13 trials, and went on to relax 5. The search was for the whole molecule, and didn't look for its reactions, whose products may lie much lower. Starts were put in contact, so a barrier may lie between the gas and a structure here.", "known_errors": "Against 16 measured energies of NH₃ and small organic molecules on Cu, Ag, Au and Pt, r²SCAN+rVV10 failed our check. It missed them by 0.22 eV on average (31% of their mean), always binding too strongly, and changes between like cases by 0.22 eV (42%). The other methods' errors in the energies were 11% in rev-vdW-DF2, 34% in vdW-DF2 and 55% in RPBE (4 cases). None of those adsorbates had Co. Against the RPA on its own structures, on Cu, Ru, Mo and TiN, r²SCAN+rVV10 bound molecules more strongly by 0.42 eV on average (44%, in 38 cases), and atoms and radicals by 0.45 eV (12%, in 17). rev-vdW-DF2 did so by 21% and 13%. In 70 random cases, two searches that were at least as thorough as this one differed by over 0.05 eV in five (by up to 1.2 eV, or about 50%), and in a sixth only one of them found a minimum with the molecule whole. So a lower structure is missed in a few per cent or more. In 25 cases, 1.3 to 2 times the area moved the energy by 0.02 eV on average (1%), and 0.19 at most. On ten metallic faces two more held layers moved CO's and O's energies by 0.06 eV on average (2%), and by 0.13 at most. ", "adsorption_energy_eV": {"r²SCAN+rVV10": -3.69, "rev-vdW-DF2": -3.19, "vdW-DF2": null, "r²SCAN+rVV10 in VASP": -3.68}, "why_null": {"vdW-DF2": "It didn't keep this form in that functional. It is split into C2CoNO3 (bonded to the surface's Ir) and CO (bonded to the surface's Ir). Within the adsorbate 1 Co–C bond opened."}, "agreement": "The 2 functionals agree on the sign. They span 0.50 eV, or 14% of r²SCAN+rVV10's value.", "lower_product_from_another_start": {"about": "So in r²SCAN+rVV10 the whole adsorbate is at best metastable. The barrier to this wasn't calculated and may be high, and other products may lie lower.", "binding": "It is split into C2CoNO3 (bonded to the surface's Ir) and CO (bonded to the surface's Ir). Within the adsorbate 1 Co–C bond opened.", "energy_from_the_same_zero_eV": {"r²SCAN+rVV10": -3.99, "rev-vdW-DF2": -3.44, "vdW-DF2": -2.4}}, "log10_of_the_desorption_rate_per_s": {"about": "Only an estimate, which takes the binding energy for the barrier. Its prefactor of 1e16 per second is assumed, and could be off by two or three powers of ten. Each 0.1 eV of error in the energy is about another, and r²SCAN+rVV10 mostly binds too strongly, so the true rate is probably higher, and may lie outside the range. A reaction may come first.", "150 °C": {"r²SCAN+rVV10": -28, "range_over_the_functionals": [-28, -22]}, "300 °C": {"r²SCAN+rVV10": -16, "range_over_the_functionals": [-16, -12]}}, "in_r²SCAN+rVV10": {"geometry": {"about": "A bond here is a distance within 0.4 Å of the sum of two covalent radii, or 0.3 Å with H.", "binding": "3 of its C are each bonded to 1 Ir of the surface.", "bonds_to_the_surface": {"adsorbate C (which had bonds to 1 Co and 1 O) to surface Ir": {"ang": [1.91, 1.91, 1.92], "bond_index_ICOBI": [0.82, 0.82, 0.81]}}, "height_of_its_lowest_C_over_the_outermost_Ir_ang": 2.04, "its_most_changed_bonds_free_and_adsorbed_ang": {"Co–C": [[1.782, 2.047], [1.782, 2.044], [1.782, 2.025]], "C–O": [[1.141, 1.167], [1.141, 1.166], [1.141, 1.166]], "Co–N": [[1.637, 1.615]]}, "largest_move_in_the_slab_but_for_H_ang": {"Ir": 0.21}, "shortest_distance_to_its_periodic_images_ang": 6.02}, "parts_of_the_energy_eV": {"straining_the_slab": 0.75, "straining_the_adsorbate": 2.94, "between_its_periodic_images_without_the_slab": 0.0, "joining_the_two_in_those_shapes": -7.38}, "rVV10's_term_within_the_whole_eV": -0.73, "bader_charges_e": {"net_on_the_adsorbate's_atoms": -0.26, "at_its_closest_bonds_before_and_after": {"adsorbate C (which had bonds to 1 Co and 1 O)": [1.01, 0.89], "surface Ir": [-0.07, 0.03]}}, "dipole_of_the_free_adsorbate_debye": 0.54, "work_function_clean_and_covered_eV": [5.63, 5.58], "d_band_centre_of_the_clean_site_from_the_fermi_level_eV": {"Ir": -2.32}, "other_relaxed_structures": [{"binding": "2 of its C are each bonded to 1 Ir of the surface; its N is bonded to 1 Ir of the surface; its Co is bonded to 2 Ir of the surface.", "closest_bonds": ["adsorbate C (which had bonds to 1 Co and 1 O) to surface Ir, 1.93 Å", "adsorbate C (which had bonds to 1 Co and 1 O) to surface Ir, 1.94 Å"], "energy_from_the_same_zero_eV": -3.45}], "structure": {"about": "In Å, from the slab's nearest atom, with z along the outward normal.", "cell_ang": [[10.844, 0.0, 0.0], [-5.422, 9.391, 0.0], [0.0, 0.0, 28.0]], "adsorbate": ["Co 1.42 0.81 2.04", "C 1.43 2.85 1.87", "O 1.44 3.59 2.77", "C 3.17 -0.19 1.88", "O 3.83 -0.57 2.77", "C -0.34 -0.21 1.87", "O -0.99 -0.58 2.77", "N 1.41 0.81 3.66", "O 1.41 0.82 4.80"], "nearest_atoms_of_the_slab": ["Ir 0.00 0.00 0.00", "Ir 1.42 2.45 0.00", "Ir 2.84 0.00 0.00", "Ir 2.79 4.76 -0.21", "Ir -1.31 -2.34 -0.21", "Ir -2.69 0.03 -0.21", "Ir 0.05 4.76 -0.21", "Ir 5.52 0.03 -0.21", "Ir 4.15 -2.34 -0.21", "Ir 4.17 2.40 -0.21", "Ir 1.42 -2.36 -0.21", "Ir -1.34 2.41 -0.20"]}}, "as_the_other_functionals_relaxed_it": {"rev-vdW-DF2": {"lattice_longer_by_percent": 0.6, "bond_from_its_C_to_Ir_ang": 1.93}}, "orbital_levels_from_the_vacuum_eV": {"about": "An empty level within 1.2 eV of the vacuum is left out.", "r²SCAN+rVV10": {"free_adsorbate": {"highest_filled": -6.6, "lowest_empty": -3.25}}}, "runs_below": "They are those on the slab with its adsorbate, and any that ran out of memory. The references' had like inputs, and are left out with their warnings. The first steps were stopped after six on purpose, which our DFT code can call a failure.", "run_times": ["relaxations with a learned potential, and not DFT (73 atoms): 34 s on one shared H100.", "search for poses with the learned potential PET-MAD-S 1.6.0 and D3 (73 atoms): 1,311 s on 16 vCPUs (AMD EPYC).", "r²SCAN+rVV10 first steps from several poses in our DFT code, 4 runs (73 atoms): 345 to 1,314 s each on 8 vCPUs (AMD EPYC, Intel Xeon).", "r²SCAN+rVV10 relaxation in our DFT code, 5 runs (73 atoms): 236 to 465 s each on 8 vCPUs (AMD EPYC, Intel Xeon).", "r²SCAN+rVV10 single point in our DFT code (73 atoms): 3,145 s on 16 vCPUs (Intel Xeon).", "r²SCAN+rVV10 single point in our DFT code, 2 runs (73 atoms): 343 to 656 s each on 8 vCPUs (AMD EPYC, Intel Xeon).", "rev-vdW-DF2 relaxation in our DFT code, 2 runs (73 atoms): 116 to 233 s each on 8 vCPUs (AMD EPYC).", "rev-vdW-DF2 single point in our DFT code, 2 runs (73 atoms): 108 to 426 s each on 8 vCPUs (AMD EPYC, Intel Xeon).", "vdW-DF2 relaxation in our DFT code, 2 runs (73 atoms): 236 to 871 s each on 8 vCPUs (AMD EPYC, Intel Xeon).", "vdW-DF2 single point in our DFT code, 2 runs (73 atoms): 131 to 250 s each on 8 vCPUs (AMD EPYC, Intel Xeon)."]}